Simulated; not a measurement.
{"formula": "C16H15NO2", "space_group": "P1", "property": "electric field gradients and quadrupole couplings", "method": {"name": "r²SCAN+rVV10", "program": "dft", "known_error": "In our tests on 74 crystals, 83 quadrupole couplings of various elements lay typically 10% from the measured ones, and within 25% four times in five, though small ones can be far off."}, "notes": ["The gradients are for atoms at rest. Vzz is the tensor's principal value of largest size. A coupling is the size of eQVzz/h, for the isotope's tabulated quadrupole moment Q (Stone, IAEA, INDC(NDS)-0833, 2021). A site's number counts its element's sites in the structure's order.", "Our tests had no ²H, and no ¹⁴N in a molecule. Where water or a CH₃, NH₃ or NH₄ group turns, a measured coupling is an average, and can be far smaller.", "The remaining notes are on the crystal's structure and ground state.", "In a crystal of molecules, the gap in r²SCAN+rVV10 was typically 35 to 45% narrower than by G₀W₀ in our tests."], "structure": {"cell": {"a": 8.507, "b": 9.556, "c": 9.701, "alpha": 92.82, "beta": 113.85, "gamma": 115.69}, "sites": [["C", "1a", 0, 0, 0], ["C", "1a", 0.0242, 0.3137, 0.5006], ["C", "1a", 0.0554, 0.8526, 0.5467], ["C", "1a", 0.0342, 0.5454, 0.0518], ["C", "1a", 0.0467, 0.0712, 0.8755], ["C", "1a", 0.1864, 0.5323, 0.1961], ["C", "1a", 0.2697, 0.049, 0.2589], ["C", "1a", 0.4385, 0.1749, 0.4141], ["C", "1a", 0.4477, 0.7338, 0.6005], ["C", "1a", 0.4537, 0.6518, 0.4652], ["C", "1a", 0.4381, 0.9127, 0.9562], ["C", "1a", 0.487, 0.4434, 0.0355], ["C", "1a", 0.5006, 0.4284, 0.8976], ["C", "1a", 0.5194, 0.8185, 0.0219], ["C", "1a", 0.5428, 0.041, 0.9095], ["C", "1a", 0.6401, 0.2161, 0.4457], ["C", "1a", 0.6527, 0.4926, 0.1798], ["C", "1a", 0.6629, 0.7227, 0.4887], ["C", "1a", 0.6755, 0.1821, 0.3228], ["C", "1a", 0.6801, 0.4653, 0.9045], ["C", "1a", 0.7023, 0.8506, 0.0378], ["C", "1a", 0.7426, 0.8479, 0.4273], ["C", "1a", 0.7258, 0.0724, 0.925], ["C", "1a", 0.7819, 0.6633, 0.5793], ["C", "1a", 0.799, 0.3003, 0.5964], ["C", "1a", 0.8058, 0.9758, 0.9872], ["C", "1a", 0.8322, 0.5259, 0.187], ["C", "1a", 0.8473, 0.5137, 0.0493], ["C", "1a", 0.867, 0.2312, 0.35], ["C", "1a", 0.9376, 0.9119, 0.4555], ["C", "1a", 0.977, 0.7277, 0.6088], ["C", "1a", 0.9902, 0.349, 0.6236], ["H", "1a", 0.0666, 0.6799, 0.6802], ["H", "1a", 0.0638, 0.1917, 0.8858], ["H", "1a", 0.1119, 0.4163, 0.7407], ["H", "1a", 0.1731, 0.3487, 0.5213], ["H", "1a", 0.2075, 0.9037, 0.569], ["H", "1a", 0.1842, 0.0804, 0.8874], ["H", "1a", 0.1917, 0.2165, 0.1881], ["H", "1a", 0.3114, 0.765, 0.3126], ["H", "1a", 0.2971, 0.6775, 0.5851], ["H", "1a", 0.294, 0.8855, 0.9425], ["H", "1a", 0.3476, 0.4172, 1.0313], ["H", "1a", 0.3974, 0.5234, 0.4578], ["H", "1a", 0.371, 0.3862, 0.7846], ["H", "1a", 0.438, 0.7188, 0.0584], ["H", "1a", 0.5005, 0.8619, 0.6076], ["H", "1a", 0.4818, 0.1164, 0.8595], ["H", "1a", 0.5434, 0.725, 0.7116], ["H", "1a", 0.5539, 0.1189, 0.2052], ["H", "1a", 0.6425, 0.5051, 0.287], ["H", "1a", 0.6523, 0.8951, 0.3556], ["H", "1a", 0.7195, 0.5638, 0.625], ["H", "1a", 0.6919, 0.4537, 0.7981], ["H", "1a", 0.765, 0.7763, 0.0883], ["H", "1a", 0.7715, 0.3277, 0.691], ["H", "1a", 0.8048, 0.1715, 0.8865], ["H", "1a", 0.8937, 0.206, 0.2539], ["H", "1a", 0.9603, 0.563, 0.2999], ["H", "1a", 0.9279, -0.005, 0.7587], ["H", "1a", 0.9982, 1.0087, 0.4066], ["H", "1a", 0.9931, 0.8828, 0.9913], ["O", "1a", 0.0636, 0.562, 0.939], ["O", "1a", 0.1751, 0.3983, 0.1865], ["O", "1a", 0.2434, 0.9101, 0.2382], ["O", "1a", 0.4005, 0.2314, 0.5042], ["N", "1a", 0.1629, 0.1011, 0.1569], ["N", "1a", 0.3175, 0.6607, 0.3188]], "relaxed_in": "r²SCAN+rVV10", "starting_structure": "a measured one from the Crystallography Open Database"}, "values": {"sites": {"C1": {"Vzz_1e21_V_per_m2": 3.15, "asymmetry": 0.4}, "C2": {"Vzz_1e21_V_per_m2": 3.54, "asymmetry": 0.08}, "C3": {"Vzz_1e21_V_per_m2": 2.93, "asymmetry": 0.15}, "C4": {"Vzz_1e21_V_per_m2": 4.76, "asymmetry": 0.13}, "C5": {"Vzz_1e21_V_per_m2": 0.83, "asymmetry": 0.32}, "C6": {"Vzz_1e21_V_per_m2": 3.43, "asymmetry": 0.37}, "C7": {"Vzz_1e21_V_per_m2": 3.31, "asymmetry": 0.36}, "C8": {"Vzz_1e21_V_per_m2": 4.73, "asymmetry": 0.14}, "C9": {"Vzz_1e21_V_per_m2": 0.94, "asymmetry": 0.27}, "C10": {"Vzz_1e21_V_per_m2": 3.02, "asymmetry": 0.36}, "C11": {"Vzz_1e21_V_per_m2": 3.01, "asymmetry": 0.13}, "C12": {"Vzz_1e21_V_per_m2": 3.6, "asymmetry": 0.04}, "C13": {"Vzz_1e21_V_per_m2": 2.99, "asymmetry": 0.12}, "C14": {"Vzz_1e21_V_per_m2": 3.16, "asymmetry": 0.06}, "C15": {"Vzz_1e21_V_per_m2": 2.95, "asymmetry": 0.13}, "C16": {"Vzz_1e21_V_per_m2": 2.22, "asymmetry": 0.55}, "C17": {"Vzz_1e21_V_per_m2": 3.16, "asymmetry": 0.04}, "C18": {"Vzz_1e21_V_per_m2": 2.66, "asymmetry": 0.47}, "C19": {"Vzz_1e21_V_per_m2": 3.48, "asymmetry": 0.11}, "C20": {"Vzz_1e21_V_per_m2": 3.36, "asymmetry": 0.12}, "C21": {"Vzz_1e21_V_per_m2": 2.98, "asymmetry": 0.15}, "C22": {"Vzz_1e21_V_per_m2": 2.81, "asymmetry": 0.09}, "C23": {"Vzz_1e21_V_per_m2": 2.78, "asymmetry": 0.14}, "C24": {"Vzz_1e21_V_per_m2": 2.64, "asymmetry": 0.22}, "C25": {"Vzz_1e21_V_per_m2": 3.39, "asymmetry": 0.1}, "C26": {"Vzz_1e21_V_per_m2": 2.53, "asymmetry": 0.5}, "C27": {"Vzz_1e21_V_per_m2": 3.44, "asymmetry": 0.11}, "C28": {"Vzz_1e21_V_per_m2": 2.23, "asymmetry": 0.52}, "C29": {"Vzz_1e21_V_per_m2": 3.12, "asymmetry": 0.02}, "C30": {"Vzz_1e21_V_per_m2": 3.18, "asymmetry": 0.08}, "C31": {"Vzz_1e21_V_per_m2": 3.14, "asymmetry": 0.08}, "C32": {"Vzz_1e21_V_per_m2": 3.05, "asymmetry": 0.06}, "H1": {"Vzz_1e21_V_per_m2": 2.87, "asymmetry": 0.05, "isotope": "2H", "quadrupole_coupling_size_MHz": 0.198, "highest_NQR_line_MHz": 0.151}, "H2": {"Vzz_1e21_V_per_m2": 2.82, "asymmetry": 0.02, "isotope": "2H", "quadrupole_coupling_size_MHz": 0.195, "highest_NQR_line_MHz": 0.147}, "H3": {"Vzz_1e21_V_per_m2": 2.86, "asymmetry": 0.05, "isotope": "2H", "quadrupole_coupling_size_MHz": 0.197, "highest_NQR_line_MHz": 0.151}, "H4": {"Vzz_1e21_V_per_m2": 2.85, "asymmetry": 0.05, "isotope": "2H", "quadrupole_coupling_size_MHz": 0.197, "highest_NQR_line_MHz": 0.15}, "H5": {"Vzz_1e21_V_per_m2": 2.9, "asymmetry": 0.06, "isotope": "2H", "quadrupole_coupling_size_MHz": 0.201, "highest_NQR_line_MHz": 0.153}, "H6": {"Vzz_1e21_V_per_m2": 2.83, "asymmetry": 0.03, "isotope": "2H", "quadrupole_coupling_size_MHz": 0.196, "highest_NQR_line_MHz": 0.148}, "H7": {"Vzz_1e21_V_per_m2": 3.1, "asymmetry": 0.19, "isotope": "2H", "quadrupole_coupling_size_MHz": 0.214, "highest_NQR_line_MHz": 0.171}, "H8": {"Vzz_1e21_V_per_m2": 2.92, "asymmetry": 0.21, "isotope": "2H", "quadrupole_coupling_size_MHz": 0.202, "highest_NQR_line_MHz": 0.162}, "H9": {"Vzz_1e21_V_per_m2": 2.79, "asymmetry": 0.03, "isotope": "2H", "quadrupole_coupling_size_MHz": 0.193, "highest_NQR_line_MHz": 0.146}, "H10": {"Vzz_1e21_V_per_m2": 2.88, "asymmetry": 0.05, "isotope": "2H", "quadrupole_coupling_size_MHz": 0.199, "highest_NQR_line_MHz": 0.152}, "H11": {"Vzz_1e21_V_per_m2": 2.82, "asymmetry": 0.05, "isotope": "2H", "quadrupole_coupling_size_MHz": 0.195, "highest_NQR_line_MHz": 0.149}, "H12": {"Vzz_1e21_V_per_m2": 2.62, "asymmetry": 0.05, "isotope": "2H", "quadrupole_coupling_size_MHz": 0.181, "highest_NQR_line_MHz": 0.138}, "H13": {"Vzz_1e21_V_per_m2": 2.91, "asymmetry": 0.06, "isotope": "2H", "quadrupole_coupling_size_MHz": 0.201, "highest_NQR_line_MHz": 0.154}, "H14": {"Vzz_1e21_V_per_m2": 2.91, "asymmetry": 0.05, "isotope": "2H", "quadrupole_coupling_size_MHz": 0.201, "highest_NQR_line_MHz": 0.153}, "H15": {"Vzz_1e21_V_per_m2": 2.77, "asymmetry": 0.03, "isotope": "2H", "quadrupole_coupling_size_MHz": 0.192, "highest_NQR_line_MHz": 0.145}, "H16": {"Vzz_1e21_V_per_m2": 2.86, "asymmetry": 0.07, "isotope": "2H", "quadrupole_coupling_size_MHz": 0.198, "highest_NQR_line_MHz": 0.152}, "H17": {"Vzz_1e21_V_per_m2": 2.79, "asymmetry": 0.03, "isotope": "2H", "quadrupole_coupling_size_MHz": 0.193, "highest_NQR_line_MHz": 0.146}, "H18": {"Vzz_1e21_V_per_m2": 2.85, "asymmetry": 0.07, "isotope": "2H", "quadrupole_coupling_size_MHz": 0.197, "highest_NQR_line_MHz": 0.151}, "H19": {"Vzz_1e21_V_per_m2": 2.86, "asymmetry": 0.06, "isotope": "2H", "quadrupole_coupling_size_MHz": 0.197, "highest_NQR_line_MHz": 0.151}, "H20": {"Vzz_1e21_V_per_m2": 2.86, "asymmetry": 0.07, "isotope": "2H", "quadrupole_coupling_size_MHz": 0.198, "highest_NQR_line_MHz": 0.152}, "H21": {"Vzz_1e21_V_per_m2": 2.91, "asymmetry": 0.07, "isotope": "2H", "quadrupole_coupling_size_MHz": 0.201, "highest_NQR_line_MHz": 0.154}, "H22": {"Vzz_1e21_V_per_m2": 2.93, "asymmetry": 0.04, "isotope": "2H", "quadrupole_coupling_size_MHz": 0.203, "highest_NQR_line_MHz": 0.154}, "H23": {"Vzz_1e21_V_per_m2": 2.84, "asymmetry": 0.07, "isotope": "2H", "quadrupole_coupling_size_MHz": 0.196, "highest_NQR_line_MHz": 0.15}, "H24": {"Vzz_1e21_V_per_m2": 2.92, "asymmetry": 0.03, "isotope": "2H", "quadrupole_coupling_size_MHz": 0.202, "highest_NQR_line_MHz": 0.153}, "H25": {"Vzz_1e21_V_per_m2": 2.91, "asymmetry": 0.07, "isotope": "2H", "quadrupole_coupling_size_MHz": 0.201, "highest_NQR_line_MHz": 0.154}, "H26": {"Vzz_1e21_V_per_m2": 2.83, "asymmetry": 0.06, "isotope": "2H", "quadrupole_coupling_size_MHz": 0.195, "highest_NQR_line_MHz": 0.149}, "H27": {"Vzz_1e21_V_per_m2": 2.86, "asymmetry": 0.06, "isotope": "2H", "quadrupole_coupling_size_MHz": 0.198, "highest_NQR_line_MHz": 0.152}, "H28": {"Vzz_1e21_V_per_m2": 2.78, "asymmetry": 0.03, "isotope": "2H", "quadrupole_coupling_size_MHz": 0.192, "highest_NQR_line_MHz": 0.145}, "H29": {"Vzz_1e21_V_per_m2": 2.88, "asymmetry": 0.06, "isotope": "2H", "quadrupole_coupling_size_MHz": 0.199, "highest_NQR_line_MHz": 0.152}, "H30": {"Vzz_1e21_V_per_m2": 2.61, "asymmetry": 0.02, "isotope": "2H", "quadrupole_coupling_size_MHz": 0.181, "highest_NQR_line_MHz": 0.137}, "O1": {"Vzz_1e21_V_per_m2": -17.8, "asymmetry": 0.27, "isotope": "17O", "quadrupole_coupling_size_MHz": 11.0, "highest_NQR_line_MHz": 3.26}, "O2": {"Vzz_1e21_V_per_m2": -13.6, "asymmetry": 0.48, "isotope": "17O", "quadrupole_coupling_size_MHz": 8.43, "highest_NQR_line_MHz": 2.43}, "O3": {"Vzz_1e21_V_per_m2": -13.3, "asymmetry": 0.5, "isotope": "17O", "quadrupole_coupling_size_MHz": 8.21, "highest_NQR_line_MHz": 2.36}, "O4": {"Vzz_1e21_V_per_m2": -18.1, "asymmetry": 0.29, "isotope": "17O", "quadrupole_coupling_size_MHz": 11.2, "highest_NQR_line_MHz": 3.3}, "N1": {"Vzz_1e21_V_per_m2": -6.3, "asymmetry": 0.41, "Vzz_axis": "at 88° to the line to its nearest atom, an H", "isotope": "14N", "quadrupole_coupling_size_MHz": 3.11, "highest_NQR_line_MHz": 2.65}, "N2": {"Vzz_1e21_V_per_m2": -6.5, "asymmetry": 0.41, "Vzz_axis": "at 88° to the line to its nearest atom, an H", "isotope": "14N", "quadrupole_coupling_size_MHz": 3.21, "highest_NQR_line_MHz": 2.74}}}, "ground_state": {"method": "r²SCAN+rVV10", "program": "dft", "energy_above_hull_meV_per_atom": 173, "magnetic_order": "none"}, "notes_on_the_results": {"notes": ["By Löwdin's projections, N1's p orbital along the axis of Vzz holds 1.56 electrons, and the two across it 1.24 each on average; N2's p orbital along the axis of Vzz holds 1.57 electrons, and the two across it 1.25 each on average. These counts move charge from anions to cations, so they compare only between sites with like neighbours, and to about 0.03 electron. In our tests such counts followed large changes of a gradient, but not always those of about 10%.", "The remaining notes are on the crystal's structure and ground state.", "Its volume ends 8% smaller than in the measured structure from which it began. The calculation leaves out thermal and zero-point expansion."]}, "run_times": {"this_property": ["r²SCAN+rVV10 single point with electric field gradients (68 atoms, 80 k-points): 65 s on 16 vCPUs (Intel Xeon).", "r²SCAN+rVV10 single point (68 atoms, 80 k-points): 87 s on 16 vCPUs (Intel Xeon).", "Together these used 41 vCPU-minutes."]}}